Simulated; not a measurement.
{"material": "amorphous La₂Hf₂O₇", "defect": "interstitial Ag", "method": "These results are calculated by density functional theory, in the hybrid HSE06 unless a key names another functional. The film is modelled by 6 periodic cells, with no surface, which were chosen from 8 for a low energy and a wide gap. First the learned potential PET-MAD-S 1.6 quenched them from the melt at about 80 K/ps, with springs to keep hot anions from pairing. r²SCAN then aged each by keeping whichever of over 100 local disturbances lowered it, and r²SCAN+rVV10 relaxed it to zero stress. Plain r²SCAN then relaxed its atoms once more. Each site is a random hollow of a cell. The film only relaxes about the defect, and isn't melted or annealed with it, so an impurity that was there during growth may be bonded otherwise. The search can move the defect by a bond or more, and to another place at each charge. Our plane-wave PAW DFT code relaxed each charge at fixed volume and spin, first in r²SCAN (500 eV) from distorted starts and from the neighbouring charges' structures, and then in HSE06 (450 eV) from the best of those, at Γ. Spin–orbit coupling and zero-point motion are left out. Charged cells have Kumagai and Oba's correction, and vertical levels that of Gake et al., both in our own code, with the film's dielectric constants from perturbation theory in r²SCAN, at Γ in one to three of its cells.", "known_error": "In our tests, mostly on vacancies, H and main-group guests in oxides and nitrides, a site's thermodynamic level in HSE06 moved by 0.05 eV in VASP at the same structures (root mean square), by 0.2 in a cell four times as large, and by 0.2 with 60% more starts, which moved a mean of six sites by 0.1. Most hardly moved, and a few by 1 eV or more. Those starts moved HSE06's vertical levels by 0.4 eV, and formation energies in both HSE06 and r²SCAN by 0.2, apart from two sites in Si₃N₄. Where we compared them, HSE06's gaps of such cells lay from about 1.5 eV under measured ones (SiO₂ and AlN) to about 1 over (Nb₂O₅), so whether a level near an edge is in a real film's gap isn't settled.", "check_against_measurements": "In HSE06, eleven vertical levels in amorphous oxides were 0.9 eV from measured absorption, photoemission and detrapping energies (root mean square), which misses our bar of 0.6, though an absorption also has the attraction that these leave out. The error in a change was 1.2 eV, against 2.1 for predicting none. HSE06's thermodynamic levels in two silicate glasses failed against redox potentials in melts: under 80% of pairs were in order, and changes were worse than predicting none. A melt compensates each charge and these cells don't, and the errors follow the defect's charge, by about 1 eV for each unit.", "definitions": "A level is the Fermi level at which two relaxed charges are equal in energy, whatever barrier lies between them. A vertical level keeps the atoms of its first charge, and has no attraction between electron and hole. Each method's edges are its own highest filled and lowest empty levels of the same cell with nothing added. They can be tail states, and they and the film's own traps can lie on the miscoordinated atoms that a fast quench leaves. U is the level at which a charge gains an electron less that at which it loses one. It is given only at sites where every carrier is on or beside the defect, and the spin on the Ag changes in both steps with no bond between anions made or broken, so its mean needn't be the difference of the mean levels. A carrier counts as spread if under about half of it lies in a sphere of 15 atoms' volume. So small a cell can't hold a shallow, hydrogen-like state. A state with no unpaired electron is spin-restricted. Each method has its own state of each charge, which is the lowest that it found, except that one with a spread carrier has to be 0.7 eV lower to count, and one with a carrier trapped elsewhere 0.5 eV. Charges that weren't tried can be lower, as the film itself can trap further carriers. A bond is any contact within 0.45 Å of the covalent radii's sum that no third atom bridges at over 80°. Formation energies have the Fermi level at the method's own valence edge, and exchange atoms with fcc Ag. They leave out what the glass itself gained, where undoing the defect shows a gain. If the Ag held all the change, its formal valence would be the charge. An atom's spin or share is that in its Voronoi cell.", "charges_tried": ["+3", "+2", "+1", "0", "−1"], "site": "2 of 6", "place_angstrom": [9.91, 0.86, 4.43], "the_host_cells_atoms_by_number_of_bonds_in_r2scan": {"Hf": {"5": 1, "6": 17, "7": 2}, "La": {"6": 1, "7": 10, "8": 9}, "O": {"3": 13, "4": 55, "5": 2}}, "structure_before_relaxing_made_from_the_r2scan_host": {"lattice_angstrom": [[11.857, -0.414, -0.099], [-0.416, 11.596, -0.217], [-0.102, -0.222, 11.508]], "positions_angstrom": {"Hf1": [1.47, 8.93, 4.31], "Hf2": [7.55, 11.41, 9.26], "Hf3": [2.29, 0.39, 5.08], "Hf4": [8.25, 9.56, 6.83], "Hf5": [4.91, 8.23, 5.99], "Hf6": [11.11, 3.63, 7.07], "Hf7": [2.68, 2.45, 7.59], "Hf8": [8.72, 3.78, 10.34], "Hf9": [5.84, 8.78, 2.05], "Hf10": [3.91, 6.33, 3.32], "Hf11": [2.47, 0.66, 10.66], "Hf12": [2.04, 5.89, 6.21], "Hf13": [1.35, 3.38, 4.1], "Hf14": [3.97, 5.89, 11.33], "Hf15": [1.48, 6.65, 9.42], "Hf16": [10.89, 9.5, 9.53], "Hf17": [10.26, 7.0, 11.41], "Hf18": [7.69, -0.51, 4.3], "Hf19": [4.22, 3.43, 1.7], "Hf20": [9.77, 8.72, 3.21], "La21": [5.21, -0.06, 6.84], "La22": [10.74, 7.18, 7.08], "La23": [10.96, 1.38, 10.07], "La24": [7.7, 6.03, 5.31], "La25": [7.95, 2.4, 7.23], "La26": [4.32, 0.1, 2.28], "La27": [1.73, 8.95, 0.97], "La28": [7.31, 5.66, 1.47], "La29": [10.96, 5.64, 3.89], "La30": [11.07, 0.12, 6.3], "La31": [4.85, 9.31, 10.22], "La32": [5.19, 2.8, 4.82], "La33": [0.51, 0.69, 2.02], "La34": [8.5, 10.74, 0.86], "La35": [9.25, 2.46, 13.62], "La36": [2.11, 9.68, 7.72], "La37": [7.42, 7.18, 9.24], "La38": [0.96, 4.46, 0.63], "La39": [5.74, 2.06, 10.44], "La40": [5.1, 4.9, 7.87], "O41": [9.47, 7.31, 1.72], "O42": [0.18, 6.56, 11.34], "O43": [2.83, 4.45, 7.37], "O44": [2.36, 5.15, 4.14], "O45": [7.68, 3.36, 12.08], "O46": [3.18, 9.29, 5.47], "O47": [6.01, 6.85, 7.01], "O48": [8.44, 7.58, 7.09], "O49": [0.46, 4.56, 5.57], "O50": [6.06, 12.42, 8.31], "O51": [9.37, 10.76, 10.06], "O52": [0.77, 7.41, 5.57], "O53": [10.29, 9.56, 7.52], "O54": [0.75, -0.14, 9.64], "O55": [4.74, 2.51, 7.17], "O56": [2.75, 0.4, 7.08], "O57": [2.85, 7.63, 10.77], "O58": [10.05, 2.2, 6.11], "O59": [8.96, -0.02, 7.62], "O60": [8.43, 0.64, 2.88], "O61": [0.64, 10.4, 5.58], "O62": [9.88, 5.11, 6.14], "O63": [6.47, 9.71, 5.75], "O64": [8.68, 4.9, 3.2], "O65": [0.57, 1.38, 4.38], "O66": [9.73, 7.69, 9.58], "O67": [5.12, 4.34, 0.11], "O68": [0.5, 8.48, 9.04], "O69": [8.51, 1.71, 10.03], "O70": [-0.65, 9.48, 0.07], "O71": [7.18, 9.48, 8.64], "O72": [-0.2, 3.97, 2.82], "O73": [-0.09, 8.36, 3.09], "O74": [9.03, 10.28, 4.98], "O75": [2.38, 5.06, 10.33], "O76": [3.85, 6.52, 5.47], "O77": [6.32, 11.29, 10.86], "O78": [8.59, 5.75, 10.93], "O79": [9.68, 7.43, 4.75], "O80": [12.14, 5.31, 7.94], "O81": [10.36, 10.38, 2.35], "O82": [3.57, -0.82, 9.81], "O83": [5.65, 10.54, 3.06], "O84": [0.52, 2.46, 7.78], "O85": [4.5, 9.31, 7.7], "O86": [6.87, 8.73, 0.28], "O87": [2.62, 2.49, 5.44], "O88": [9.87, 3.48, 8.65], "O89": [2.58, 7.15, 7.83], "O90": [4.27, 9.59, 1.01], "O91": [10.33, 0.79, 12.39], "O92": [1.82, 11.26, 0.56], "O93": [6.94, 0.99, 5.46], "O94": [1.8, 10.71, 3.19], "O95": [10.45, 3.43, 11.41], "O96": [7.0, 3.92, 9.13], "O97": [7.82, 9.27, 2.79], "O98": [5.08, 6.91, 1.48], "O99": [4.06, 1.74, 0.41], "O100": [5.15, 4.68, 3.15], "O101": [6.73, 4.14, 6.11], "O102": [5.57, 7.63, 3.92], "O103": [2.45, 2.71, 2.51], "O104": [5.44, 2.16, 2.59], "O105": [2.64, 7.91, 2.95], "O106": [3.31, 2.07, 9.43], "O107": [3.05, 5.3, 1.53], "O108": [5.27, 6.45, 9.89], "O109": [12.99, 1.82, -0.18], "O110": [3.8, 12.15, 4.46], "Ag111": [9.91, 0.86, 4.43]}}, "gap_in_hse06_ev": 5.18, "gap_in_r2scan_ev": 4.05, "levels": [{"charges": "+3/+2", "above_valence_edge_in_hse06_ev": 0.65, "below_conduction_edge_in_hse06_ev": 4.54, "above_valence_edge_in_r2scan_ev": 0.06}, {"charges": "+2/+1", "above_valence_edge_in_hse06_ev": 0.78, "below_conduction_edge_in_hse06_ev": 4.4, "above_valence_edge_in_r2scan_ev": 0.21}, {"charges": "+1/0", "above_valence_edge_in_hse06_ev": 4.29, "below_conduction_edge_in_hse06_ev": 0.9, "above_valence_edge_in_r2scan_ev": 3.42}, {"charges": "0/−1", "above_valence_edge_in_hse06_ev": 3.49, "below_conduction_edge_in_hse06_ev": 1.69, "above_valence_edge_in_r2scan_ev": 2.67}, {"charges": "+1/−1", "above_valence_edge_in_hse06_ev": 3.89, "below_conduction_edge_in_hse06_ev": 1.3, "above_valence_edge_in_r2scan_ev": 3.04}], "vertical_levels": [{"from_charge": "+3", "to_charge": "+2", "above_valence_edge_in_hse06_ev": 2.04, "below_conduction_edge_in_hse06_ev": 3.15}, {"from_charge": "+2", "to_charge": "+3", "above_valence_edge_in_hse06_ev": -0.55, "below_conduction_edge_in_hse06_ev": 5.74, "notes_on_hse06": ["Here it lies within the valence band."]}, {"from_charge": "+2", "to_charge": "+1", "above_valence_edge_in_hse06_ev": 2.26, "below_conduction_edge_in_hse06_ev": 2.92}, {"from_charge": "+1", "to_charge": "+2", "above_valence_edge_in_hse06_ev": -0.35, "below_conduction_edge_in_hse06_ev": 5.53, "notes_on_hse06": ["Here it lies within the valence band."]}, {"from_charge": "0", "to_charge": "+1", "above_valence_edge_in_hse06_ev": 2.96, "below_conduction_edge_in_hse06_ev": 2.22}, {"from_charge": "0", "to_charge": "−1", "above_valence_edge_in_hse06_ev": 4.99, "below_conduction_edge_in_hse06_ev": 0.2}, {"from_charge": "−1", "to_charge": "0", "above_valence_edge_in_hse06_ev": 2.16, "below_conduction_edge_in_hse06_ev": 3.03}], "u_by_charge_in_hse06_ev": {"+2": 0.14, "+1": 3.5, "0": -0.8}, "states_in_hse06": [{"charge": "+3", "unpaired_electrons": 0, "carriers": "on or beside the defect", "lowest_of_the_charges_tried_at_fermi_levels": "below 0.65 eV", "formation_energy_in_r2scan_ev": -0.59, "correction_included_in_hse06_ev": 1.29, "bonds_of_the_added_Ag": "O at 1.99, O at 2.00, O at 2.07, O at 2.09 Å", "other_minima": [{"uncorrected_energy_over_this_in_hse06_ev": 0.27, "unpaired_electrons": 2, "carriers": "some trapped elsewhere in the film"}, {"uncorrected_energy_over_this_in_hse06_ev": 0.33, "unpaired_electrons": 0}], "unpaired_electrons_tried_in_either_method": [0, 2], "starts": {"HSE06": 3, "r²SCAN": 20}, "largest_force_ev_per_angstrom": 0.017, "relaxed_positions_of_atoms_that_moved_over_0.15_angstrom": {"Hf1": [1.59, 8.79, 4.38], "Hf5": [4.76, 8.33, 5.87], "Hf18": [7.74, -0.67, 4.29], "La22": [10.63, 7.08, 7.16], "La28": [7.09, 5.33, 1.52], "La32": [4.64, 3.1, 4.89], "La33": [0.51, 0.54, 2.05], "La35": [9.53, 2.49, 13.33], "La37": [7.45, 7.26, 9.54], "La40": [4.95, 4.96, 8.11], "O41": [9.6, 7.1, 1.88], "O44": [2.76, 4.87, 4.39], "O45": [7.7, 3.22, 11.94], "O46": [3.2, 9.75, 5.43], "O47": [5.57, 6.54, 6.53], "O48": [8.21, 7.43, 7.21], "O52": [0.58, 7.36, 5.6], "O53": [10.18, 9.44, 7.55], "O60": [8.48, 0.95, 3.13], "O64": [8.4, 4.27, 3.3], "O69": [8.62, 1.72, 9.83], "O72": [-0.11, 4.09, 2.76], "O73": [-0.13, 8.45, 3.3], "O74": [9.05, 10.12, 4.97], "O76": [3.16, 7.22, 5.14], "O79": [9.43, 7.34, 4.75], "O83": [5.74, 10.61, 2.96], "O87": [2.4, 2.39, 5.56], "O88": [9.84, 3.65, 8.55], "O93": [7.1, 1.0, 5.38], "O100": [5.22, 4.83, 3.07], "O101": [6.95, 3.74, 5.62], "O102": [5.4, 7.75, 3.85], "O104": [5.39, 2.28, 2.75], "O105": [2.48, 7.84, 2.75], "O110": [3.78, 12.32, 4.48], "Ag111": [7.71, 2.53, 4.24]}}, {"charge": "+2", "unpaired_electrons": 1, "carriers": "on or beside the defect", "lowest_of_the_charges_tried_at_fermi_levels": "above 0.65 eV and below 0.78 eV", "formation_energy_in_r2scan_ev": -0.53, "correction_included_in_hse06_ev": 0.71, "bonds_of_the_added_Ag": "O at 2.16, O at 2.21, O at 2.27, O at 2.29 Å", "atoms_with_most_spin": [{"atom": "Ag111", "spin": 0.39}, {"atom": "O93", "spin": 0.19, "from_the_added_atom_angstrom": 2.2, "bonds": "Hf at 2.06, Ag at 2.16, La at 2.49, La at 2.51 Å"}, {"atom": "O101", "spin": 0.17, "from_the_added_atom_angstrom": 2.2, "bonds": "Ag at 2.21, La at 2.30, La at 2.43, La at 2.49, La at 3.00 Å"}, {"atom": "O60", "spin": 0.14, "from_the_added_atom_angstrom": 2.3, "bonds": "Hf at 2.06, Ag at 2.29, La at 2.48, La at 2.58 Å"}], "other_minima": [{"uncorrected_energy_over_this_in_hse06_ev": 0.16, "unpaired_electrons": 1}], "unpaired_electrons_tried_in_either_method": [1], "starts": {"HSE06": 2, "r²SCAN": 15}, "largest_force_ev_per_angstrom": 0.018, "relaxed_positions_of_atoms_that_moved_over_0.15_angstrom": {"Hf1": [1.57, 8.79, 4.37], "Hf5": [4.75, 8.35, 5.87], "La22": [10.62, 7.09, 7.14], "La28": [7.15, 5.4, 1.51], "La32": [4.65, 3.09, 4.9], "La35": [9.5, 2.49, 13.37], "La37": [7.45, 7.28, 9.54], "O41": [9.56, 7.15, 1.85], "O44": [2.77, 4.88, 4.39], "O45": [7.71, 3.24, 11.98], "O46": [3.17, 9.76, 5.43], "O47": [5.57, 6.6, 6.53], "O48": [8.21, 7.44, 7.22], "O52": [0.58, 7.36, 5.6], "O53": [10.19, 9.45, 7.55], "O60": [8.46, 0.83, 3.01], "O64": [8.5, 4.51, 3.26], "O69": [8.63, 1.71, 9.86], "O72": [-0.11, 4.08, 2.77], "O73": [-0.14, 8.43, 3.28], "O76": [3.15, 7.23, 5.12], "O79": [9.46, 7.38, 4.78], "O84": [0.52, 2.52, 7.93], "O87": [2.4, 2.39, 5.58], "O88": [9.85, 3.64, 8.57], "O100": [5.23, 4.84, 3.08], "O101": [6.83, 3.88, 5.81], "O102": [5.4, 7.74, 3.83], "O104": [5.43, 2.28, 2.77], "O105": [2.48, 7.84, 2.74], "O110": [3.76, 12.32, 4.48], "Ag111": [7.64, 2.62, 4.17]}}, {"charge": "+1", "unpaired_electrons": 0, "carriers": "on or beside the defect", "lowest_of_the_charges_tried_at_fermi_levels": "above 0.78 eV and below 3.89 eV", "formation_energy_in_r2scan_ev": -0.32, "correction_included_in_hse06_ev": 0.29, "bonds_of_the_added_Ag": "O at 2.33, O at 2.34, O at 2.42, O at 2.51, La at 3.02 Å", "other_minima": [{"uncorrected_energy_over_this_in_hse06_ev": 0.08, "unpaired_electrons": 0}], "unpaired_electrons_tried_in_either_method": [0, 2], "starts": {"HSE06": 2, "r²SCAN": 16}, "largest_force_ev_per_angstrom": 0.051, "relaxed_positions_of_atoms_that_moved_over_0.15_angstrom": {"Hf1": [1.55, 8.78, 4.38], "Hf3": [2.27, 0.26, 5.16], "Hf5": [4.75, 8.38, 5.89], "La22": [10.62, 7.1, 7.14], "La24": [7.54, 6.03, 5.34], "La28": [7.22, 5.48, 1.51], "La29": [10.82, 5.65, 3.95], "La32": [4.63, 3.1, 4.95], "La35": [9.48, 2.45, 13.41], "La37": [7.44, 7.29, 9.52], "O41": [9.54, 7.21, 1.83], "O44": [2.77, 4.88, 4.41], "O46": [3.14, 9.78, 5.45], "O47": [5.58, 6.71, 6.6], "O48": [8.22, 7.46, 7.23], "O52": [0.58, 7.36, 5.62], "O64": [8.56, 4.71, 3.26], "O69": [8.64, 1.71, 9.93], "O73": [-0.16, 8.41, 3.29], "O76": [3.15, 7.24, 5.14], "O79": [9.47, 7.41, 4.82], "O84": [0.51, 2.54, 7.95], "O87": [2.39, 2.4, 5.6], "O88": [9.85, 3.63, 8.59], "O100": [5.24, 4.84, 3.11], "O102": [5.4, 7.72, 3.85], "O104": [5.43, 2.28, 2.8], "O105": [2.48, 7.85, 2.75], "O110": [3.74, 12.33, 4.49], "Ag111": [7.44, 2.75, 3.88]}}, {"charge": "0", "unpaired_electrons": 1, "carriers": "on or beside the defect", "formation_energy_in_r2scan_ev": 3.1, "bonds_of_the_added_Ag": "O at 2.32, O at 2.54, La at 2.90, La at 2.99 Å", "atoms_with_most_spin": [{"atom": "Ag111", "spin": 0.45}, {"atom": "La35", "spin": 0.11, "from_the_added_atom_angstrom": 2.9, "bonds": "O at 2.25, O at 2.33, O at 2.43, O at 2.54, O at 2.62, Ag at 2.90, O at 3.07 Å"}], "unpaired_electrons_tried_in_either_method": [1], "starts": {"HSE06": 1, "r²SCAN": 19}, "largest_force_ev_per_angstrom": 0.023, "relaxed_positions_of_atoms_that_moved_over_0.15_angstrom": {"La25": [7.91, 2.35, 7.39], "La34": [8.55, 10.59, 0.83], "La35": [9.27, 2.35, 13.36], "O41": [9.46, 7.44, 1.61], "O58": [10.06, 2.16, 6.25], "O60": [8.38, 0.52, 2.72], "O64": [8.64, 5.23, 3.19], "Ag111": [8.73, 3.14, 4.62]}}, {"charge": "−1", "unpaired_electrons": 0, "carriers": "on or beside the defect", "lowest_of_the_charges_tried_at_fermi_levels": "above 3.89 eV", "formation_energy_in_r2scan_ev": 5.77, "correction_included_in_hse06_ev": -0.16, "bonds_of_the_added_Ag": "La at 2.94, La at 3.06, La at 3.13 Å", "other_minima": [{"uncorrected_energy_over_this_in_hse06_ev": 0.12, "unpaired_electrons": 0}], "unpaired_electrons_tried_in_either_method": [0], "starts": {"HSE06": 2, "r²SCAN": 19}, "largest_force_ev_per_angstrom": 0.042, "relaxed_positions_of_atoms_that_moved_over_0.15_angstrom": {"Hf4": [8.15, 9.44, 6.76], "Hf6": [11.19, 3.69, 7.24], "La23": [11.07, 1.36, 9.93], "La30": [10.96, -0.06, 6.21], "La34": [8.55, 10.61, 0.76], "La35": [9.23, 2.35, 13.38], "O43": [2.98, 4.5, 7.33], "O58": [10.32, 1.86, 7.34], "O59": [8.72, -0.19, 7.45], "O60": [8.26, 0.54, 2.58], "O62": [9.98, 5.07, 6.01], "O69": [8.66, 1.75, 9.75], "O84": [0.81, 2.88, 8.22], "O88": [9.72, 4.19, 8.55], "O106": [3.46, 2.01, 9.46], "Ag111": [9.65, 2.4, 4.79]}}]}